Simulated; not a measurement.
{"fragment": "Al", "formula": "Al", "covered_by": "Al*, 14 in the cell, or 13.8 a nm²", "face": "Ru(0001)", "about": "Part of a network of reactions for the thermal atomic layer deposition of Ru on itself. The slab was cut from the crystal at rev-vdW-DF2's lattice (a = 2.711, c = 4.276 Å), and is 6.4 Å thick, with its lowest 50% of atoms held. In rev-vdW-DF2's tests of this slab with Cl, CO and an adatom, a finer k-mesh than the energies' moved an energy of adsorption by up to 0.01 eV (0.5%), a wider cell (where the site was the same) by 0.01 eV (0.6%), and more held layers by 0.07 eV (3.3%), where the percentages are of those energies' mean size.", "method": "Plane-wave PAW DFT in our DFT code. rev-vdW-DF2 made the structures and vibrations, from starts that learned potentials proposed, and r²SCAN+rVV10, optB88-vdW and RPBE are single points on those structures. optB88-vdW is close kin to rev-vdW-DF2, so their agreement shows little. RPBE has no dispersion, so it binds large fragments too weakly, to the slab and to each other. A star marks what is adsorbed. Energies are electronic, with no zero-point energy unless they say so. PET-MAD ran with D3 dispersion. The slab is Ru64, with its lowest 32 atoms held, in a cell of 1.02 nm² by 22.5 Å, with a dipole correction. Its k-mesh is 2×2 shifted for structures and 3×3 shifted for energies, which are extrapolated from a Gaussian smearing of 0.2 eV. Each energy had a search for lower electronic states. rev-vdW-DF2's also tested for a magnet, and the other methods have spin only where it found one. In a bond or a structure the slab's atoms are marked (s) and the layer's (l), and z is from the slab's highest atom under the layer alone. Atoms count as bonded within 1.22 times the sum of their covalent radii plus 0.1 Å, and hollows of different stacking aren't told apart. Wavenumbers are with the slab held still, so by the reduced mass the stretch of a bond to one of its atoms is too low, by up to about half where that atom is much the lighter. The layer is held still too, so the stretch of a heavy atom's bond to one of its light atoms can be several times too low. The layer serves as the surface. Its atoms stay near their places in the lowest arrangement found in which all touch the slab, and none of the slab's moves by over about 1.8 Å. Each energy is taken against that layer alone. Whatever the equation names is added to the whole layer. Whether such a layer would form, or last at a process's temperature, isn't tested here.", "the_layer_alone_in_rev-vdW-DF2": {"copies_by_their_bonds": {"Al to 3 Ru": 14}, "contacts_of_bonding_length_between_copies": {"Al–Al": 36}}, "known_errors": ["Against 9 binding energies of H, O and small molecules on Ru, Rh and Ir, derived from measurements, the mean absolute error was 0.33 eV (29% of the mean size) in rev-vdW-DF2, 0.49 (43%) in r²SCAN+rVV10, 0.33 (29%) in optB88-vdW and 0.29 (25%) in RPBE. In rev-vdW-DF2, all of them were too strong. RPBE's error is mostly that of NH₃ and two alkanes, which it binds too weakly or not at all. In rev-vdW-DF2, 7 differences between them of over 0.2 eV (0.61 on average) were 25% off, and 100% had the right sign. So rev-vdW-DF2 missed our pass mark (0.2 eV and 25%, with differences under 50% off and 85% right in sign). Trends between faces are barely tested. No measured case had a halogen, a precursor or a large ligand, or was on Mo or a compound.", "That check is of clean faces. Among spectators only two values were checked, water's binding among O on Ru and CO's barrier to burning among O on Rh (with 0.44 of a layer, against the measured 0.5), and the mean absolute error was 0.18 eV (20% of the mean size) in rev-vdW-DF2, 0.33 (37%) in r²SCAN+rVV10, 0.18 (21%) in optB88-vdW and 0.27 (30%) in RPBE. These are too few for a pass.", "A lower arrangement may exist. A fragment that is no step's reactant has seldom had such a start.", "Of 161 random states and tops on covered faces, a search twice as long from another seed found one lower by over 0.1 eV for 29 (18%), by 1.12 eV at most, and only a higher one for 25. It found one for 1 of the 2 that had none.", "In 14 random cases with no spin in the narrower cells, VASP's r²SCAN+rVV10 gave the saddles' heights over their two ends within 0.008 eV of this program's on average (1.0% of their mean size), and 0.04 eV at worst."], "search": "The learned potential PET-MAD relaxed 32 starts. Another learned potential relaxed the lowest again, with more starts. DFT relaxed 2 of the proposed structures.", "reaction": "Al(solid) → Al*", "its_energy_eV": {"covered": {"rev-vdW-DF2": -0.36, "r²SCAN+rVV10": -0.75, "optB88-vdW": -0.28, "RPBE": -0.38, "range": "0.47 eV, 106% of their mean size (0.47 eV without RPBE)", "signs": "agree"}, "clean": {"rev-vdW-DF2": -0.83, "r²SCAN+rVV10": -0.79, "optB88-vdW": -0.88, "RPBE": -0.51}}, "rise_from_the_clean_face_eV": {"rev-vdW-DF2": 0.47, "r²SCAN+rVV10": 0.04, "optB88-vdW": 0.6, "RPBE": 0.13, "range": "0.56 eV, 181% of their mean size (0.56 eV without RPBE)", "signs": "agree"}, "in_rev-vdW-DF2": {"bonded": "Al to 5 Al and 3 Ru", "bonded_on_the_clean_face": "Al to 3 Ru", "bonds_to_the_slab_Å": {"Al1–Al(l)": [2.59, 2.67, 2.73, 2.75, 2.79], "Al1–Ru(s)": [2.6, 2.62, 2.65]}, "bader_charge_e": 0.72, "work_function_eV": {"the_layer_alone": 4.55, "with_it": 4.46}, "wavenumbers_cm-1": "220 222 297", "structure_Å": "Al1 0.00 0.00 2.08; Ru(s) -1.30 -0.75 -0.04; Ru(s) 1.43 -0.76 -0.02; Ru(s) 0.06 1.58 0.00; Al(l) -1.30 -2.25 2.08; Al(l) 1.41 2.36 2.10; Al(l) 1.43 -2.32 2.10; Al(l) 2.79 0.01 2.09; Al(l) -1.34 2.31 2.08"}, "notes_on_the_results": {"doubts": ["Al* moves an atom of the slab or the layer by 1.51 Å, so it doesn't simply lie on the face as that was cut."]}, "run_times": ["a search for a fragment's layers with the learned potential PET-MAD (84 atoms): 786 s on 16 vCPUs (AMD EPYC).", "anneals by molecular dynamics, and relaxations with a learned potential, and not DFT (78 atoms): 122 s on one shared H100.", "relaxations with a learned potential, and not DFT, 2 runs (78 to 79 atoms): 1 to 5 s each on one shared H100.", "rev-vdW-DF2 relaxation of a slab in our DFT code, 6 runs (78 to 79 atoms): 26 to 101 s each on 16 vCPUs (AMD EPYC, Intel Xeon).", "rev-vdW-DF2 single point on a slab in our DFT code, with a search for lower electronic states, 3 runs (78 to 79 atoms): 30 to 1,031 s each on 16 vCPUs (AMD EPYC, Intel Xeon).", "a search for a fragment's poses with the learned potential PET-MAD (79 atoms): 88 s on 16 vCPUs (Intel Xeon).", "r²SCAN+rVV10 single point on a slab in our DFT code, with a search for lower electronic states, 2 runs (78 to 79 atoms): 99 to 173 s each on 16 vCPUs (AMD EPYC).", "optB88-vdW single point on a slab in our DFT code, with a search for lower electronic states, 2 runs (78 to 79 atoms): 42 to 48 s each on 16 vCPUs (AMD EPYC).", "RPBE single point on a slab in our DFT code, with a search for lower electronic states, 2 runs (78 to 79 atoms): 40 to 64 s each on 16 vCPUs (AMD EPYC, Intel Xeon).", "rev-vdW-DF2 force constants of an adsorbate by finite differences in our DFT code (79 atoms): 85 s on 16 vCPUs (AMD EPYC)."]}